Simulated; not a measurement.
{"formula": "Ca2PtIn6", "space_group": "P-3m1", "property": "electric field gradients and quadrupole couplings", "method": {"name": "r²SCAN", "program": "dft", "known_error": "These runs use's own PAW data, which differ from the ground state's."}, "notes": ["The gradients are for atoms at rest. Vzz is the tensor's principal value of largest size. A coupling is the size of eQVzz/h, for the isotope's tabulated quadrupole moment Q (Stone, IAEA, INDC(NDS)-0833, 2021).", "Spin–orbit coupling is left out, which can move the gradients at and beside Pt and In. In our tests it moved some heavy elements' by next to nothing, and Bi's in Bi₂Se₃ by over half.", "We haven't compared a gradient at Pt with measurement, so the known error doesn't cover it."], "caution": "Some of these results are doubtful; see the notes after them.", "structure": {"cell": {"a": 6.339, "c": 6.413}, "sites": [["Ca", "2d", "1/3", "2/3", 0.1361], ["Pt", "1a", 0, 0, 0], ["In", "6i", 0.172, 0.828, 0.6874]], "relaxed_in": "r²SCAN", "starting_structure": "a calculated one from the Alexandria database"}, "values": {"sites": {"Ca": {"Vzz_1e21_V_per_m2": 1.18, "asymmetry": 0.0, "isotope": "43Ca", "quadrupole_coupling_size_MHz": 1.17, "highest_NQR_line_MHz": 0.25}, "Pt": {"Vzz_1e21_V_per_m2": -5.08, "asymmetry": 0.0, "Vzz_axis": "along c"}, "In": {"Vzz_1e21_V_per_m2": -6.0, "asymmetry": 0.36, "isotope": "115In", "quadrupole_coupling_size_MHz": 112, "highest_NQR_line_MHz": 18.5}}}, "ground_state": {"method": "r²SCAN", "program": "dft", "energy_above_hull_meV_per_atom": 104, "magnetic_order": "none"}, "notes_on_the_results": {"notes": ["By Löwdin's projections in the DFT code, Pt's d orbitals hold 9.11 electrons, and dxy + dx²−y² − (dxz + dyz)/2 − dz² is +0.07, with z along the axis of Vzz. These counts move charge from anions to cations, so they compare only between sites with like neighbours, and to about 0.03 electron. A positive imbalance makes Vzz more positive, but uneven p orbitals, which aren't counted, often outweigh it.", "The gradient at Pt is what is left of large parts that cancel.", "At Ca and In, a coarser mesh of k-points may change the gradient by up to a quarter, or by 0.04 × 10²¹ V/m² where it is small."]}, "run_times": {"this_property": ["r²SCAN single point with electric field gradients (9 atoms, 13×13×13 k-mesh): 56 s on 4 vCPUs (Intel Xeon).", "r²SCAN single point with electric field gradients on a coarser k-mesh as a check (9 atoms, 10×10×10 k-mesh): 19 s on 4 vCPUs (Intel Xeon).", "r²SCAN single point (9 atoms, 486 k-points): 29 s on 4 vCPUs (AMD EPYC).", "Together these used 6.9 vCPU-minutes."]}}